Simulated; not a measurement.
{"formula": "ErPtGe", "space_group": "Pnma", "property": "optical response and colour of a metal", "method": {"name": "r²SCAN", "program": "our DFT code", "known_error": "In our tests on 21 metals, its reflectance near 633 nm missed the measured one by 4 percentage points in the median, but by 19 to 28 in copper, TiN and AuAl₂, and in an earlier test by 38 in VN."}, "notes": ["The spectrum is that of independent particles, without local fields or spin–orbit coupling. The free electrons' damping isn't calculated, but taken as 0.1 eV. The transitions between bands are smeared by 0.1 eV, and their lifetimes, which would smooth peaks and dips, are left out.", "A reflectance is a flat surface's at normal incidence, and the colour is that of its mirror reflection in daylight. They and ε are means over polarisations. The film is free-standing and has that mean ε, and the sunlight is AM1.5G. The sphere is far smaller than the wavelength, and a value for a range is a mean over photon energy.", "The 4f electrons of Er are held in the core, so every transition from or to them is missing.", "The lowest plasmon is taken as the first energy at which ε₁ rises through zero with an ε₂ under 2, or under 5 if that zero is sharp. The strongest peak of energy loss can lie far higher. Over 8 eV ε₁ often grazes zero, so the plasmon can be many eV wide, and another zero could have counted. Its energy hasn't been tested against measurement.", "The remaining notes are on the crystal's structure and ground state.", "Er is calculated as trivalent, with its 4f electrons held in the core, so their moment and levels are left out. Its PAW file is pslibrary's, regenerated with an added f projector that was set by agreement with VASP.", "The ground state's values with spin–orbit coupling are our DFT code's without it, plus the changes that VASP finds in r²SCAN, since our DFT code can't add it with our PAW files that hold 4f electrons in the core."], "values": {"unscreened_plasma_energy_of_free_electrons_eV": 4.21, "least_unscreened_plasma_energy_over_polarisations_eV": 3.71, "polarisation_of_plasmon_and_onset": "along b", "lowest_plasmon_eV": 16.42, "interband_onset_eV": null, "reflectance_percent": {"450 nm": 39, "550 nm": 44, "633 nm": 43, "650 nm": 43}, "permittivity_at_633_nm": {"ε1": 3.1, "ε2": 14}, "interband_ε2": {"0.5 eV": 28, "0.75 eV": 24, "1 eV": 21, "1.25 eV": 16, "1.5 eV": 18, "2 eV": 14, "3 eV": 11, "5 eV": 9.6}, "colour_CIELAB": {"L*": 72, "a*": -2, "b*": 5, "C*": 5}, "sunlight_absorbed_by_an_opaque_piece_percent": 49, "daylight_through_a_10_nm_film_percent": 34, "width_of_hyperbolic_range_eV": 0.0, "absorption_of_a_small_sphere_in_water_um2_per_um3": {"400 to 700 nm": 16, "700 to 1350 nm": 7.8}, "mean_interband_ε2_from_800_to_2500_nm": 20}, "structure": {"cell": {"a": 6.947, "b": 4.325, "c": 7.538}, "sites": [["Er", "4c", 0.0033, 0.25, 0.2043], ["Pt", "4c", 0.2947, 0.25, 0.9164], ["Ge", "4c", 0.1901, 0.25, 0.5896]], "relaxed_in": "r²SCAN", "starting_structure": "a calculated one from the Materials Project"}, "ground_state": {"method": "r²SCAN", "program": "our DFT code", "energy_above_hull_meV_per_atom": 0, "magnetic_order_without_4f_moments": "none"}, "notes_on_the_results": {"notes": ["The free electrons' plasma energy is 4.21 eV (3.7 along a, 5.0 along b and 3.8 along c). The plasmon is given for light polarised along b, where the crystal conducts best. That polarisation's ε₁ first rises through zero at 1.76 eV, but with an ε₂ of 10 that is too damped to count as a plasmon. The lowest zero that is sharp, or has little loss, is the plasmon at 16.42 eV.", "For light polarised along b, the ε₂ of the transitions between bands is already over 1 at 0.3 eV, the lowest energy that is looked at, so no onset is given. A clear window, in which it stays under 1 just above the plasmon, is looked for only where the plasmon lies under 5 eV.", "At 633 nm, by axis, ε is 2.2 + 23i along a, 1.2 + 9.8i along b and 5.8 + 9.2i along c. Depending on the polarisation, it reflects 55% along a, 40% along b and 35% along c, a contrast of 20 points.", "The absorption of a small sphere of it in water has no strong, clear peak between 0.5 and 5 eV, but rises to 45 μm² per μm³ by 5 eV. The sphere's plasmon needs ε₁ near −3.5 and a small ε₂.", "From 5.70 eV to 7.52 eV, ε₁ is negative for one polarisation and positive for another, and that is the widest of several such stretches. But to count as hyperbolic it has to be larger in size than ε₂ in both, and no such range is 0.05 eV wide. Within that stretch it comes nearest at 6.32 eV, where ε is 1.1 + 6.5i along a, −1.3 + 7.6i along b and −0.38 + 7.4i along c."]}, "run_times": {"this_property": ["Our DFT code, r²SCAN single point with independent-particle optics (12 atoms, 280 k-points, 106 empty bands): 54 min on 4 vCPUs (AMD EPYC)."]}}